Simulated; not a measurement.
{"formula": "Ce2ReC2", "space_group": "Pnma", "property": "relaxed structure and formation energy", "method": {"name": "r²SCAN", "program": "dft", "known_error": "On alloys and other crystals with few anions or none in our tests, it missed measured formation enthalpies by 0.05 eV per atom and volumes by 1.5% on average."}, "notes": ["A learned potential took the relaxation's first steps, and DFT finished it. No distortion of lower symmetry was looked for, except any that an order of spins or orbitals brings, so the crystal may be unstable against one.", "The values with spin–orbit coupling rest on a further run, with no atom moved and the spins started along c. All the others leave it out.", "The hull is built from a list of measured and predicted phases of these elements, in the same method. Most of those were relaxed by a learned potential and then loosely by DFT, which in a few left the potential's cell as it was.", "In our tests the cohesive energies of 22 transition metals missed by 0.4 eV per atom on average, and a compound carries its elements' errors in proportion.", "The states at the Fermi level are averaged over about 0.1 eV.", "A label such as Ce1 counts that element's sites, in the structure's order.", "Our list of phases has no other structure of this formula, so none was compared.", "r²SCAN leaves the 4f electron of trivalent Ce at the Fermi level, which can make an insulator a metal. A partly filled 4f shell has several states in r²SCAN, and a calculation can end in one that is up to 0.1 eV per atom above the lowest.", "r²SCAN can give a metal moments that are too large, or that the real one lacks, and can choose the wrong order.", "The moment on Ce is the spin alone, without the orbital moment, which opposes the spin and is usually larger."], "caution": "Some of these results are doubtful; see the notes after them.", "values": {"formation_energy_eV_per_atom": -0.392, "energy_above_hull_meV_per_atom": 0, "cohesive_energy_eV_per_atom": 6.53, "band_gap_eV": 0.0, "states_at_fermi_level_per_eV_per_atom": 0.93, "unenhanced_sommerfeld_coefficient_mJ_per_K2_per_mol_of_atoms": 2.19, "density_g_per_cm3": 9.37, "volume_Å3_per_atom": 17.37, "magnetic_order": "antiferromagnetic", "kind_of_order_is_decided_in_this_method": false, "net_moment_μB_per_formula_unit": 0.0, "formation_energy_with_spin_orbit_eV_per_atom": -0.387, "band_gap_with_spin_orbit_eV": 0.0, "states_at_fermi_level_with_spin_orbit_per_eV_per_atom": 0.99, "dimensions_of_bonding": 3, "is_polar": false, "nearest_neighbours_Å": {"Re–C": 1.95, "Ce–C": 2.58}, "neighbours": {"Ce1": "4 C (1 at 2.62 and 3 at 2.66 Å), 4 Re (2 at 3.24 and 2 at 3.39 Å) and 8 Ce at 3.32 to 3.79 Å", "Ce2": "5 C at 2.58 to 2.67 Å, 5 Re at 3.16 to 3.63 Å and 8 Ce at 3.41 to 3.81 Å", "Re": "3 C (1 at 1.95, 1 at 1.96 and 1 at 2.01 Å) and 9 Ce at 3.16 to 3.63 Å", "C1": "1 Re at 1.95 Å and 5 Ce at 2.62 to 2.66 Å", "C2": "2 Re at 1.96 and 2.01 Å (174° apart) and 4 Ce (1 at 2.58, 2 at 2.66 and 1 at 2.67 Å)"}, "shortest_distances_of_other_pairs_Å": {"Re–Re": 3.96}, "lowest_mixture_of_other_formulas": [{"formula": "Ce12Re5C15", "space_group": "P-62m", "share_of_atoms": 0.853, "formation_energy_eV_per_atom": -0.398, "structure_is_from": "the Materials Project"}, {"formula": "CeRe2", "space_group": "Cmcm", "share_of_atoms": 0.1, "formation_energy_eV_per_atom": -0.068, "structure_is_by_analogy": true}, {"formula": "Ce", "share_of_atoms": 0.047}], "energy_above_that_mixture_meV_per_atom": -45}, "structure": {"cell": {"a": 6.555, "b": 5.301, "c": 10.002}, "sites": [["Ce", "4c", 0.0203, 0.25, 0.2247], ["Ce", "4c", 0.1973, 0.25, 0.5455], ["Re", "4c", 0.232, 0.25, 0.861], ["C", "4c", 0.3223, 0.25, 0.0473], ["C", "4c", 0.4704, 0.25, 0.7433]], "relaxed_in": "r²SCAN", "before_relaxation": {"source": "a calculated one from the Materials Project", "space_group": "Pnma", "cell": {"a": 6.568, "b": 5.299, "c": 10.002}, "sites": [["Ce", "4c", 0.0206, 0.25, 0.2246], ["Ce", "4c", 0.1966, 0.25, 0.5455], ["Re", "4c", 0.2317, 0.25, 0.8613], ["C", "4c", 0.3222, 0.25, 0.048], ["C", "4c", 0.4699, 0.25, 0.7429]]}}, "notes_on_the_results": {"notes": ["Through its 4 C, Ce1 shares edges with 4 Ce, and corners with 6 Ce (Ce–C–Ce 78 to 172°) and 6 Re. Through its 5 C, Ce2 shares edges with 6 Ce and 2 Re, and corners with 6 Ce (Ce–C–Ce 81 to 174°) and 3 Re. Through its 3 C, Re shares edges with 2 Ce, and corners with 9 Ce and 2 Re (Re–C–Re 174°).", "The formation energy is relative to fcc Ce, hcp Re and graphite.", "The relaxed crystal is itself among the listed phases, one from the Materials Project, and the Materials Project or the COD lists a sample in its space group.", "The magnetic order is undecided, since the lowest states are too close to rank with confidence."]}, "run_times": {"relaxation_and_ground_state": ["r²SCAN single point, 2 runs (20 atoms): 67 s (36 k-points, spin-polarised) and 1.7 min (120 k-points, light settings) on 4 vCPUs (AMD EPYC).", "r²SCAN single point, 57 runs (spin-polarised): from 57 s (20 atoms, 144 k-points, light settings) to 15 min (20 atoms, 120 k-points, light settings) on 16 vCPUs (AMD EPYC), summing to 3.3 h.", "r²SCAN single point (20 atoms, 280 k-points, spin-polarised): 25 s on one H100 GPU.", "r²SCAN relaxation (20 atoms, 120 k-points, spin-polarised, 7 steps): 13 min on 4 vCPUs (AMD EPYC 9R45).", "r²SCAN relaxation (40 atoms, 60 k-points, spin-polarised, 8 steps): 14 min on 16 vCPUs (AMD EPYC).", "r²SCAN single point with band energies (20 atoms, 288 k-points, bands at 150 k-points, spin-polarised): 7.0 min on 16 vCPUs (AMD EPYC).", "r²SCAN single point with density of states (20 atoms, 64 k-points, 512-point k-mesh for the density of states, spin-polarised): 2.7 min on 16 vCPUs (AMD EPYC).", "r²SCAN+SOC single point with density of states (20 atoms, 64 k-points, 512-point k-mesh for the density of states): 29 min on 16 vCPUs (AMD EPYC).", "Together these used 68 vCPU-hours and 25 s of an H100."]}}